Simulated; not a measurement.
{"formula": "MnAu3Te4", "space_group": "P-43m", "property": "electric field gradients and quadrupole couplings", "method": {"name": "r²SCAN+rVV10", "program": "dft", "known_error": "These runs use the DFT code's usual PAW data, as the ground state did."}, "notes": ["The gradients are for atoms at rest. Vzz is the tensor's principal value of largest size. A coupling is the size of eQVzz/h, for the isotope's tabulated quadrupole moment Q (Stone, IAEA, INDC(NDS)-0833, 2021).", "Spin–orbit coupling is left out, which can move the gradients at and beside Au and Te. In our tests it moved some heavy elements' by next to nothing, and Bi's in Bi₂Se₃ by over half.", "The gradients are those of the magnetic state, whose order, uneven filling of the orbitals or slight distortion can give a site a gradient or an asymmetry that the structure's symmetry forbids. Where it makes a site's atoms differ, the largest is given. An NQR line leaves out the hyperfine field of that order, which would split it.", "The remaining notes are on the crystal's structure and ground state.", "r²SCAN+rVV10 can give a metal moments that are too large, or that the real one lacks, and can choose the wrong order."], "caution": "Some of these results are doubtful; see the notes after them.", "values": {"sites": {"Mn": {"Vzz_1e21_V_per_m2": 0.0}, "Au": {"Vzz_1e21_V_per_m2": -2.73, "asymmetry": 0.0, "Vzz_axis": "along ⟨100⟩ (towards a neighbouring Mn)", "isotope": "197Au", "quadrupole_coupling_size_MHz": 36.1, "highest_NQR_line_MHz": 18.0}, "Te": {"Vzz_1e21_V_per_m2": -13.9, "asymmetry": 0.0}}}, "structure": {"cell": {"a": 5.965}, "sites": [["Mn", "1a", 0, 0, 0], ["Au", "3d", 0.5, 0, 0], ["Te", "4e", 0.28, 0.28, 0.28]], "relaxed_in": "r²SCAN+rVV10", "starting_structure": "a calculated one from the Alexandria database"}, "ground_state": {"method": "r²SCAN+rVV10", "program": "dft", "energy_above_hull_meV_per_atom": 98, "magnetic_order": "antiferromagnetic"}, "notes_on_the_results": {"notes": ["Among the atoms of Au, Vzz lies along 3 different directions.", "By Löwdin's projections in the DFT code, Au's d orbitals hold 9.67 electrons, and dxy + dx²−y² − (dxz + dyz)/2 − dz² is −0.07, with z along the axis of Vzz. These counts move charge from anions to cations, so they compare only between sites with like neighbours, and to about 0.03 electron. A positive imbalance makes Vzz more positive, but uneven p orbitals, which aren't counted, often outweigh it.", "The gradient at Au is less sure than the known error says. Those of linear gold(I) were 11 to 38% too small, and those of square-planar gold(III) up to 1.9 mm/s off, most of all where the measured one is near zero.", "At Te, a coarser mesh of k-points may change the gradient by up to a quarter, or by 0.04 × 10²¹ V/m² where it is small."]}, "run_times": {"this_property": ["r²SCAN+rVV10 single point with electric field gradients (16 atoms, 8×8×8 k-mesh, spin-polarised): 2.9 min on 4 vCPUs (Intel Xeon).", "r²SCAN+rVV10 single point with electric field gradients on a coarser k-mesh as a check (16 atoms, 6×6×6 k-mesh, spin-polarised): 1.8 min on 4 vCPUs (Intel Xeon).", "r²SCAN+rVV10 single point (16 atoms, 6×6×6 k-mesh, spin-polarised): 50 s on 16 vCPUs (Intel Xeon).", "Together these used 32 vCPU-minutes."]}}